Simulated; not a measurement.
{"formula": "Y4Si2O7S3", "space_group": "I4_1/amd", "property": "point defect", "of": {"defect": "N on S's site", "site": ["S", "16f", 0.3535, 0, 0]}, "method": {"name": "HSE06 supercell at one k-point, with the atoms held where r²SCAN left them after a search in PBEsol, and corrected for its size", "program": "VASP 6.6.1, with our DFT code for the band gap and the permittivities, and pydefect 0.10.1 for the correction"}, "notes": ["Only the nearest neighbours are listed, so longer bonds may be left out.", "The remaining notes are on the crystal's structure and ground state.", "The gap in r²SCAN is typically 20 to 30% too narrow, by our tests."], "caution": "Some of these results are doubtful; see the notes after them.", "structure": {"origin_choice": 2, "cell": {"a": 11.674, "c": 13.638}, "sites": [["Y", "16g", 0.1718, 0.4218, 0.875], ["Y", "16h", 0, 0.0136, 0.3409], ["Si", "16h", 0, 0.1249, 0.0961], ["O", "8e", 0, 0.25, 0.1482], ["O", "16h", 0, 0.0178, 0.1738], ["O", "32i", 0.1224, 0.1089, 0.0415], ["S", "4a", 0, 0.75, 0.125], ["S", "4b", 0, 0.25, 0.375], ["S", "16f", 0.3535, 0, 0]], "relaxed_in": "r²SCAN", "starting_structure": "a measured one from the Crystallography Open Database"}, "values": {"host_band_gap_eV": 3.53, "stable_charges": [0, -1], "transition_levels": [{"charges": "0/-1", "above_valence_band_eV": 0.86, "below_conduction_band_eV": 2.67}]}, "ground_state": {"method": "r²SCAN", "program": "our DFT code", "energy_above_hull_meV_per_atom": 0, "magnetic_order": "none"}, "notes_on_the_results": {"notes": ["Charges from +1 to −1 were calculated, in a supercell of 64 atoms whose images lie 10.7 Å apart. There, at one mean-value k-point, away from Γ, VASP relaxed ten defect structures with PBEsol, and then, with r²SCAN, the best at each charge that the defect held. A relaxation stops, often at its first step in the second functional, once it is predicted to gain under 4 meV more in the first or 8 meV in the second, and that gain is counted. One that runs out of steps may have up to 50 meV left. The size correction (after Kumagai and Oba) uses a static permittivity of 16.4 to 19.5 by axis. Of three sites it is on the one that is lowest at a charge of −1, by 0.03 and 0.90 eV in PBEsol. Its other charges were started only there, and on another site its levels may differ.", "VASP then ran HSE06 on two of the defect's structures and on the perfect cell, with the atoms held. Those are the states that were stable in r²SCAN or might become so, and the hybrid hasn't tested any other charge. The valence-band top is the perfect cell's highest level, moved by r²SCAN's step from its k-point to the true top, and the gap of 3.5 eV is HSE06's by our DFT code.", "As the Fermi level rises through the gap, the defect's charge goes from 0 to −1. (0/−1) lies 0.86 eV above the valence-band top and 2.67 eV below the conduction-band bottom. No positive state was found to be stable in the gap.", "Counting from the valence-band top, the study from r²SCAN's energies, in the same gap, has (0/−1) at 0.84 eV.", "At a charge of −1, it has 6 Y at 2.24 to 3.37 Å and 6 O at 2.99 to 3.26 Å, where S had 6 Y at 2.77 to 3.34 Å and 6 O at 3.03 to 3.25 Å. At a charge of 0, with one unpaired electron and 83% of the atoms' spin on one N, it has 6 Y at 2.42 to 3.45 Å and 6 O at 3.04 to 3.24 Å, where S had 6 Y at 2.77 to 3.34 Å and 6 O at 3.03 to 3.25 Å.", "HSE06 often makes so wide a gap too narrow, by a few tenths of an eV or, in the widest, by over 2 eV, so levels may lie further from one edge or both than is given, and one just inside the true gap may be missed."], "on_the_method": {"known_error": "Only two deep acceptors' levels were checked, which were 0.06 and 0.13 eV deeper than measured."}}, "run_times": {"this_property": ["Our DFT code, r²SCAN single point (64 atoms, 16 k-points): 24 s on 4 vCPUs (Intel Xeon 6975P-C).", "Our DFT code, HSE06 single point with band energies (64 atoms, 16 k-points, bands at 1 k-point): 4.5 min on 32 vCPUs (AMD EPYC).", "Our DFT code, r²SCAN single point with band energies (64 atoms, 3×3×3 k-mesh, bands at 4 k-points): 14 s on 16 vCPUs (AMD EPYC).", "Our DFT code, r²SCAN DFPT Γ-point phonons, permittivity and Born charges with their ground state (64 atoms, 16 k-points, further k-points of its own for the field's response): 3.7 min on 16 vCPUs (AMD EPYC).", "pydefect, finite-size charge corrections, 11 runs: 2 to 3 s each on 4 vCPUs (AMD EPYC), summing to 24 s.", "Its runs, timed or not, include those on the perfect crystal, and the semilocal search for the defect's structures."]}}